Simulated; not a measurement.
{"step": "Mo((CH3)3CN)2(N(CH3)2)2* → Mo((CH3)3CN)2(N(CH3)2)* + N(CH3)2*", "face": "β-Mo₂N(001)", "about": "Part of a network of reactions for the thermal atomic layer deposition of Mo2N on itself. The slab was cut from the crystal at rev-vdW-DF2's lattice (a = 4.244, c = 7.987 Å), and is 10.3 Å thick, with its lowest 67% of atoms held and Mo and N outermost. In rev-vdW-DF2 it had the lowest surface energy of 12 endings with the film's own formula, of 8 low-index faces that aren't polar, each in its smallest cell. In rev-vdW-DF2's tests of this slab with Cl, CO and an adatom, a finer k-mesh than the energies' moved an energy of adsorption by up to 0.03 eV (1.3%), a wider cell (where the site was the same) by 0.01 eV (0.4%), and more held layers by 0.01 eV (0.6%), where the percentages are of those energies' mean size. In rev-vdW-DF2 3.5% of the bulk crystal's phonon modes are imaginary, down to 125i cm⁻¹, so it may distort, though this slab didn't. By that functional's static energies this ending would take up more N wherever the film is stable, so a lone fragment here binds to a face that would probably be partly covered. Vibrations are taken on a rigid slab, so by the reduced mass the stretch of a bond to one of its N, other than H's, can be a quarter or more too low. The film is taken to be this form of the crystal, though it may grow in another, or be amorphous.", "method": "Plane-wave PAW DFT in our DFT code. rev-vdW-DF2 made the structures and vibrations, from starts that learned potentials proposed, and r²SCAN+rVV10, optB88-vdW and RPBE are single points on those structures. optB88-vdW is close kin to rev-vdW-DF2, so their agreement shows little, and RPBE has no dispersion, so it binds large fragments too weakly. A star marks what is adsorbed. Each fragment is alone in its cell on a clean face, where a film that grows is crowded and rough. Energies are electronic, with no zero-point energy unless they say so. The slab is Mo108N54, with its lowest 108 atoms held, in a cell of 1.62 nm² by 27.5 Å, with a dipole correction. Its k-mesh is 2×2 shifted for structures and 2×2 shifted for energies, which are extrapolated from a Gaussian smearing of 0.2 eV. Each energy had a search for lower electronic states. rev-vdW-DF2's also tested for a magnet, and the other methods have spin only where it found one. Wavenumbers are with the slab held still, so by the reduced mass the stretch of a bond to one of its atoms is too low, by up to about half where that atom is much the lighter. Reactants and products are each at their lowest found, and apart, from runs that aren't among those timed here. For a metal complex that any cycle doses, a whole silane, H2, O2, O3 and N2O, that is only among the forms in which it lands from the gas. Free molecules and solids were relaxed in rev-vdW-DF2 too, in cells and meshes of their own, and each method has one cutoff for them and the slab. Atoms count as bonded within 1.22 times the sum of their covalent radii plus 0.1 Å, and hollows of different stacking aren't told apart.", "search": "The learned potential PET-MAD began 18 scans and 40 guesses with the bonds half made, and refined the lowest, which it also tried at 24 other places. Another learned potential climbed from 32 copies of the lowest tops. DFT tried 2 of the lowest paths, and a lower one may exist. Moves between sites and conformers are taken to be faster than the step. One calculator jumped between all these structures, which is the likely cause of any warning on its trajectory's energy.", "known_errors": ["Against 15 barriers of small molecules on Ru, Rh, Ir and NiAl, derived from measurements (three are those of functionals that match molecular beams, one of them RPBE), the mean absolute error was 0.41 eV (46% of the mean size) in rev-vdW-DF2, 0.50 (55%) in r²SCAN+rVV10, 0.35 (39%) in optB88-vdW and 0.16 (18%) in RPBE. On average rev-vdW-DF2 put the 7 from the gas 0.56 eV (77%) too low, the 5 splittings on the surface 0.29 eV (31%) too low and the 3 recombinations 0.28 eV (22%) too high. In rev-vdW-DF2, 29 differences between them of over 0.2 eV (0.87 on average) were 58% off, and 86% had the right sign. So rev-vdW-DF2 missed our pass mark (0.2 eV and 25%, with differences under 50% off and 85% right in sign). RPBE met it. Trends between faces are barely tested. No measured case had a halogen, a precursor or a large ligand, or was on Mo or a silicide.", "In all 26 whole reactions that were checked against tabulated enthalpies (of metal halides, carbonyls and RuO₄), all four methods put the way from the gaseous precursor to the film too far uphill, by a mean 1.6 to 1.9 eV a molecule (47% to 57% of the mean size). Their spread doesn't show this error, and how it's shared among the steps is unknown.", "A random 162 steps were searched again on PET-MAD alone, about three times as hard and from another seed. In rev-vdW-DF2 its top was over 0.1 eV lower (about 14% of a typical barrier) in 24, and that much higher in 11. Only 10 of the lower ones were converged saddles that lead to the products, and those were at most 0.5 eV lower.", "As a test of the program alone, VASP made r²SCAN+rVV10 single points on the same structures for 1099 steps of smaller fragments without spin. Its barriers differed from our DFT code's by a mean 0.004 eV (0.6% of their mean size), and by at most 0.03."], "outcome": "The top is a saddle that was converged on DFT's forces, with a negative curvature along its mode. DFT relaxations from its two sides gave the structures before and after it. Those could stop at 0.05 eV/Å, so either may be a shelf and no true minimum.", "top_above_the_reactants_eV": {"rev-vdW-DF2": 0.8, "r²SCAN+rVV10": 0.83, "optB88-vdW": 0.78, "RPBE": 0.58, "range": "0.25 eV, 33% of their mean size (0.05 eV without RPBE)"}, "top_above_the_free_molecule_eV": {"rev-vdW-DF2": -4.65, "r²SCAN+rVV10": -5.41, "optB88-vdW": -4.8, "RPBE": -0.28, "range": "5.13 eV, 136% of their mean size (0.76 eV without RPBE)", "signs": "agree"}, "reaction_energy_eV": {"rev-vdW-DF2": -0.13, "r²SCAN+rVV10": -0.08, "optB88-vdW": -0.1, "RPBE": -0.64, "range": "0.56 eV, 236% of their mean size (0.05 eV without RPBE)", "signs": "agree"}, "rates": {"about": "By transition-state theory, at kT/h over the highest in free energy of the top and the two sides, with no tunnelling, diffusion or count of equivalent paths. Where two fragments meet, a constant is per site, and is to be multiplied by both coverages. The adsorbate's atoms vibrate harmonically on a rigid slab, with imaginary modes and those under 50 cm⁻¹ raised to that, which understates the entropy of what is loosely bound.", "°C": [200, 300, 400], "forward": {"rev-vdW-DF2_zero_point_change_to_the_top_eV": -0.08, "rev-vdW-DF2_prefactor_over_the_top_at_300_°C_per_s": "2.5e+13", "log10_rate_constant_per_s": {"rev-vdW-DF2": [5.7, 7.1, 8.1], "r²SCAN+rVV10": [5.4, 6.8, 7.9], "optB88-vdW": [5.9, 7.3, 8.2], "RPBE": [8.1, 9.0, 9.7], "range": [2.7, 2.2, 1.8], "range_without_RPBE": [0.5, 0.5, 0.3]}}, "backward": {"rev-vdW-DF2_zero_point_change_to_the_top_eV": -0.03, "rev-vdW-DF2_prefactor_over_the_top_at_300_°C_per_s": "4.1e+12", "log10_rate_constant_per_s": {"rev-vdW-DF2": [3.0, 4.7, 5.9], "r²SCAN+rVV10": [3.1, 4.8, 6.0], "optB88-vdW": [3.5, 5.1, 6.2], "RPBE": [-0.1, 2.1, 3.7], "range": [3.6, 3.0, 2.5], "range_without_RPBE": [0.5, 0.4, 0.3]}}, "from_the_gas": {"about": "Of an ideal gas that is trapped at every collision, and then either leaves or takes this step, on 15 sites a nm².", "collisions_per_site_and_s_at_10_Pa": [4500.0, 4100.0, 3700.0], "log10_chance_per_collision": {"rev-vdW-DF2": [0.0, 0.0, 0.0], "r²SCAN+rVV10": [0.0, 0.0, 0.0], "optB88-vdW": [0.0, 0.0, 0.0], "RPBE": [-7.8, -8.4, -8.7], "range": [7.8, 8.4, 8.7], "range_without_RPBE": [0.0, 0.0, 0.0]}}}, "in_rev-vdW-DF2": {"apart": {"Mo((CH3)3CN)2(N(CH3)2)2*": "Mo to 4 Mo; N to 1 Mo (×4)", "Mo((CH3)3CN)2(N(CH3)2)*": "Mo to 4 Mo; N to 1 Mo (×3)", "N(CH3)2*": "N to 2 Mo"}, "along_the_path": {"before": {"eV_against_the_top_on_the_structures_mesh": -0.82, "parting_Mo1–N43_Å": 2.23, "bonded": "Mo to 4 Mo; N to 1 Mo (×4)"}, "top": {"eV_against_the_top_on_the_structures_mesh": 0.0, "parting_Mo1–N43_Å": 3.65, "bonded": "Mo to 4 Mo; N to 1 Mo (×4); H to 1 Mo"}, "after": {"eV_against_the_top_on_the_structures_mesh": -0.24, "parting_Mo1–N43_Å": 4.11, "bonded": "Mo to 4 Mo; N to 1 Mo (×3); N to 2 Mo"}}, "at_the_top": {"bonds_to_the_slab_Å": {"Mo1–Mo(s)": [2.68, 2.76, 2.8, 3.3], "N15–Mo(s)": [2.06], "N29–Mo(s)": [2.06], "N34–Mo(s)": [2.2], "H41–Mo(s)": [2.06], "N43–Mo(s)": [2.13]}, "own_bonds_Å": {"C2–C6": 1.54, "C6–C7": 1.54, "C6–C11": 1.54, "Mo1–N15": 1.94, "C6–N15": 1.47, "C16–C20": 1.54, "C20–C21": 1.54, "C20–C25": 1.54, "Mo1–N29": 1.96, "C20–N29": 1.48, "Mo1–N34": 2.12, "C30–N34": 1.47, "N34–C35": 1.47, "C39–N43": 1.44, "N43–C44": 1.46}, "bader_charge_e": -1.52, "bader_charges_e": {"Mo1": 1.23, "C2": 0.01, "C6": 0.38, "C7": 0.0, "C11": 0.02, "N15": -1.15, "C16": -0.01, "C20": 0.37, "C21": 0.02, "C25": 0.02, "N29": -1.15, "C30": 0.29, "N34": -1.07, "C35": 0.28, "C39": 0.32, "N43": -1.07, "C44": 0.31}, "work_function_eV": {"clean": 4.16, "with_it": 3.15}, "d_band_centre_of_the_bonded_atoms_when_clean_eV": -0.32, "largest_move_of_a_slab_atom_Å": 0.22, "wavenumbers_cm-1": "129i 54 65 69 77 84 97 103 117 126 149 157 165 170 179 186 197 206 210 233 240 244 250 256 259 261 273 276 284 298 302 318 321 350 353 367 372 386 399 424 470 491 500 507 521 525 577 580 599 766 772 873 878 879 890 903 914 919 920 944 980 985 987 1000 1003 1004 1013 1053 1056 1086 1104 1109 1127 1137 1154 1166 1180 1183 1190 1191 1192 1289 1297 1310 1321 1326 1348 1350 1352 1376 1378 1390 1397 1404 1407 1413 1417 1420 1422 1424 1425 1432 1433 1437 1440 1442 1446 1453 1454 1465 1519 2587 2747 2755 2760 2780 2793 2821 2822 2844 2850 2876 2884 2899 2917 2925 2964 2967 2973 2975 2983 2988 3003 3026 3030 3053 3057 3066 3067 3095 3132", "structure_Å": "Mo1 0.00 0.00 1.78; C2 0.35 3.72 3.39; H3 0.71 4.23 2.48; H4 1.19 3.18 3.84; H5 0.03 4.50 4.11; C6 -0.82 2.79 3.06; C7 -2.02 3.67 2.69; H8 -1.72 4.37 1.87; H9 -2.33 4.31 3.54; H10 -2.89 3.08 2.37; C11 -1.18 1.95 4.30; H12 -1.41 2.58 5.17; H13 -2.05 1.31 4.09; H14 -0.33 1.29 4.57; N15 -0.46 1.88 1.97; C16 -1.55 -3.98 2.77; H17 -2.55 -3.54 2.80; H18 -1.51 -4.77 3.53; H19 -1.39 -4.48 1.79; C20 -0.40 -2.97 3.00; C21 0.89 -3.81 3.01; H22 0.77 -4.69 3.66; H23 1.10 -4.20 1.99; H24 1.76 -3.25 3.36; C25 -0.54 -2.31 4.38; H26 -1.49 -1.76 4.46; H27 -0.51 -3.06 5.18; H28 0.28 -1.60 4.54; N29 -0.33 -1.92 1.95; C30 2.70 1.30 2.51; H31 3.78 1.37 2.20; H32 2.18 2.20 2.19; H33 2.69 1.25 3.62; N34 2.11 0.09 1.92; C35 2.87 -1.05 2.47; H36 2.50 -1.99 2.06; H37 2.79 -1.08 3.58; H38 3.94 -0.92 2.22; C39 -4.54 0.89 2.12; H40 -5.62 0.64 2.00; H41 -4.36 1.94 1.73; H42 -4.39 1.07 3.21; N43 -3.65 -0.12 1.62; C44 -3.47 -1.13 2.65; H45 -4.41 -1.67 2.89; H46 -2.71 -1.84 2.32; H47 -3.12 -0.67 3.60; Mo(s) -2.61 0.06 -0.23; Mo(s) 1.75 0.06 -0.25; Mo(s) -0.40 2.04 -0.09; Mo(s) -0.37 -1.97 -0.11; Mo(s) -4.69 2.21 -0.28"}}, "notes": ["Whatever has over nine atoms other than H is in a wider cell than the rest. Each energy is taken against its own cell's clean slab."], "doubts": ["Some of these results are doubtful; see the notes after them."], "notes_on_the_results": {"doubts": ["Mo((CH3)3CN)2(N(CH3)2)* had the program's warning on its electronic state: density in vacuum.", "The top had the program's warning on its electronic state: density in vacuum."]}, "run_times": ["a search for a fragment's poses with the learned potential PET-MAD (209 atoms): 6,008 s on 16 vCPUs (Intel Xeon).", "a search for a step's saddles with the learned potential PET-MAD (209 atoms): 4,598 s on 16 vCPUs (AMD EPYC).", "rev-vdW-DF2 search for a saddle and its ends in our DFT code, with the learned potential PET-MAD choosing the steps (209 atoms): 2,505 s on 16 vCPUs (AMD EPYC).", "rev-vdW-DF2 relaxation of a slab in our DFT code (162 atoms): 446 s on 16 vCPUs (Intel Xeon).", "rev-vdW-DF2 single point on a slab in our DFT code, with a search for lower electronic states, 3 runs (162 to 209 atoms): 73 to 1,093 s each on 16 vCPUs (AMD EPYC, Intel Xeon).", "r²SCAN+rVV10 single point on a slab in our DFT code, with a search for lower electronic states, 2 runs (162 to 209 atoms): 229 to 803 s each on 16 vCPUs (AMD EPYC, Intel Xeon).", "optB88-vdW single point on a slab in our DFT code, with a search for lower electronic states, 2 runs (162 to 209 atoms): 88 to 109 s each on 16 vCPUs (AMD EPYC, Intel Xeon).", "RPBE single point on a slab in our DFT code, with a search for lower electronic states, 2 runs (162 to 209 atoms): 68 to 78 s each on 16 vCPUs (AMD EPYC).", "searches for saddles and their ends with a learned potential, and not DFT (209 atoms): 32 s on one shared H100.", "rev-vdW-DF2 force constants of an adsorbate by finite differences in our DFT code, 8 runs (209 atoms): 2,063 to 3,414 s each on 16 vCPUs (AMD EPYC, Intel Xeon)."]}